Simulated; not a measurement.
{"formula": "MgCu6Zn5", "space_group": "Cmmm", "property": "orbital make-up of the electronic states", "method": {"name": "r²SCAN, with Löwdin's projections of the states", "program": "our DFT code", "known_error": "In our tests on 61 crystals, our DFT code and VASP agreed within 0.05 eV on a centre and 1 point on a share nine times in ten, but another choice of orbitals often changes a share by 10 to 60% of itself, and typically moves a centre by 0.1 eV, or by 0.3 for an early metal's d and 0.7 for a metal's p."}, "notes": ["Our DFT code projects the states on free atoms' orbitals, made orthogonal by Löwdin's method, and our own script averages over energy, so counts and shares are approximate.", "A shell's centre is the mean energy of the middle 80% of its filled states, over all its element's atoms, and its marks are the means around their 10% and 90% points. Its count includes its share of the bonds, so a formally empty shell has one too.", "In our tests against measurement (in arXiv:1505.05245 and arXiv:2007.11150), r²SCAN put the d states of Zn and Cd 1.6 to 3.2 eV too high.", "Energies are from the Fermi level, and states are counted down to −12 eV, or −17 for Zn 3d. A shell may have gaps between its marks, so its centre is a mean and needn't be a level. Weight in a distant band can pull a mark far out, and the centre too.", "Densities of states are of both spins, and are converged to about 5%, except beside narrow peaks and in dips. Those at the Fermi level are averaged over about 0.1 eV, so beside a steep edge they take in its tail."], "caution": "Some of these results are doubtful; see the notes after them.", "structure": {"cell": {"a": 4.168, "b": 12.504, "c": 5.895}, "sites": [["Mg", "2a", 0, 0, 0], ["Cu", "4l", 0, 0.5, 0.2608], ["Cu", "8n", 0, 0.1732, 0.2562], ["Zn", "2d", 0, 0, 0.5], ["Zn", "4i", 0, 0.3362, 0], ["Zn", "4j", 0, 0.3369, 0.5]], "relaxed_in": "r²SCAN", "starting_structure": "a calculated one from the Alexandria database"}, "values": {"filled_shells": {"Cu 3d": {"electrons_per_atom": 9.8, "centre_eV": -3.39, "lower_mark_eV": -4.5, "upper_mark_eV": -2.6}, "Zn 3d": {"electrons_per_atom": 10.0, "centre_eV": -7.69, "lower_mark_eV": -8.1, "upper_mark_eV": -7.1}}, "states_at_the_fermi_level_per_eV_per_atom": 0.23, "mean_states_per_eV_per_atom_in_ranges_from_the_fermi_level": {"−1.5 to 0 eV": 0.3, "−0.3 to 0 eV": 0.24, "0 to 0.3 eV": 0.23, "0 to 1.5 eV": 0.2}, "shares_at_the_fermi_level_percent": {"Cu 3d": 13, "Zn 3d": 1, "the rest": 86}, "states_at_the_fermi_level_per_eV_per_atom_of_its_element": {"Cu 3d": 0.063, "Zn 3d": 0.006}}, "ground_state": {"method": "r²SCAN", "program": "our DFT code", "energy_above_hull_meV_per_atom": 27, "magnetic_order": "none"}, "notes_on_the_results": {"notes": ["Within 1.5 eV of the Fermi level the density of states, per eV and atom and averaged over about 0.1 eV, is highest (0.36) at the lower end of that range. Within 1.5 eV of the Fermi level it is lowest (0.15) at the upper end of that range.", "The rest of the states lies in shells that aren't named, such as most elements' outer s, or in no orbital, as between the atoms. At the Fermi level it is so large that the named shells are a poor description. Most metals' empty p shells aren't projected on, so their neighbours' counts and shares take in part of that weight.", "The remaining notes are on the crystal's structure and ground state.", "The crystal's relaxation began in space group P2/m with 12 atoms in the primitive cell, and ended within 0.03 Å of the higher symmetry of space group Cmmm."]}, "run_times": {"this_property": ["Our DFT code, r²SCAN single point with density of states (12 atoms, 324 k-points, 2,057-point k-mesh for the density of states): 43 s on 16 vCPUs (AMD EPYC)."]}}